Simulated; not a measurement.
{"formula": "Sc6MnSn2", "space_group": "P-62m", "property": "magnetic ordering temperature, exchange couplings and magnons", "method": {"name": "r²SCAN linear response, with a classical Monte Carlo", "program": "The DFT code and UppASD 6.0.2"}, "notes": ["The spins are turned slightly, with all the electrons free to relax, and the energy is mapped on E = −Σ J e·e over pairs of unit vectors, so a positive J favours parallel spins.", "The Curie–Weiss temperature is much rougher than an ordering temperature, and can have the wrong sign where couplings compete.", "A coupling's neighbours are the number of such pairs that an atom of its first site has, on average.", "An element's sites are numbered as they come in the structure.", "The values leave out spin–orbit coupling.", "The remaining notes are on the crystal's structure and ground state.", "r²SCAN can give a metal moments that are too large, or that the real one lacks, and can choose the wrong order."], "caution": "Some of these results are doubtful; see the notes after them.", "structure": {"cell": {"a": 7.732, "c": 3.997}, "sites": [["Sc", "3f", 0.4013, 0, 0], ["Sc", "3g", 0.757, 0, 0.5], ["Mn", "1a", 0, 0, 0], ["Sn", "2d", "1/3", "2/3", 0.5]], "relaxed_in": "r²SCAN", "starting_structure": "a calculated one from the Alexandria database"}, "values": {"curie_temperature_K": 683, "mean_field_temperature_K": 880, "curie_weiss_temperature_K": 880, "model_keeps_the_order": true, "magnon_bandwidth_meV": 203, "mean_spins_by_hirshfeld_partitioning_μB": {"Mn": 3.36}, "chief_couplings": [{"pair": "Mn–Mn", "distance_Å": 4.0, "neighbours": 2, "J_meV": 50.5}, {"pair": "Mn–Mn", "distance_Å": 7.73, "neighbours": 6, "J_meV": 12.1}, {"pair": "Mn–Mn", "distance_Å": 7.99, "neighbours": 2, "J_meV": 7.3}, {"pair": "Mn–Mn", "distance_Å": 8.7, "neighbours": 12, "J_meV": 2.4}]}, "ground_state": {"method": "r²SCAN", "program": "dft", "energy_above_hull_meV_per_atom": 16, "magnetic_order": "ferrimagnetic"}, "notes_on_the_results": {"notes": ["In this calculation it is a metal. The moments on Sc1 (0.56 μB) and Sc2 (0.60 μB) count as induced, and not as spins. Induced moments are by Hirshfeld's partitioning. The spins of Mn are given the atoms' own moments, by Hirshfeld's partitioning, since the DFT code's figure for the moment that turns with each is much smaller, or of the other sign. The magnons depend on that choice, and are rough.", "All of one atom's couplings add up to: Mn +227 meV. The model fades them out between 12 and 24 Å, and each sum is of the faded ones, though the chief couplings are given whole.", "In the model this order is stable against every small turn, so no spiral, canting or other order lies lower.", "The magnons are from linear spin-wave theory without anisotropy, and the stiffness D of ħω = Dq² is 13700 meV Å². That is an exchange stiffness A of 7.1 pJ/m. The stiffness is for the crystal's own net moment, which is 0.08 times the sum of the model's spins. With the two so far apart, neither stiffness is given as a value. The higher magnons would be broadened by the electrons' spin flips.", "The response is on a k-mesh of 637 points, with a smearing of 0.1 eV.", "A metal's distant couplings converge slowly. In our test on 142 metals of up to 16 atoms, by the force theorem, a k-mesh 1.5 times as fine, with the couplings faded out by 36 Å, changed the mean-field temperature by a median 1%. It changed those stiffnesses and magnon speeds that we would give as values by a median 3%, and one in ten by over 14%, and it reversed the order's stability against small turns in 9 of the metals."]}, "run_times": {"this_property": ["r²SCAN single point (9 atoms, 112 k-points, spin-polarised, light settings): 17 s on 4 vCPUs (AMD EPYC).", "r²SCAN single point with exchange couplings (9 atoms, 637 k-points, spin-polarised): 3.5 min on 16 vCPUs (Intel Xeon).", "UppASD, classical Heisenberg Monte Carlo temperature scan with the model's ground state and spin waves (1 spin and 144 couplings per cell, supercells of some thousands of spins): 2.6 min on 2 vCPUs (AMD EPYC).", "Together these used 63 vCPU-minutes."]}}